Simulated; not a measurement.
{"material": "amorphous SiO₂/largely crystalline HfO₂ with an oxide layer of 75% Ba and 25% Ga", "family": "dipole layers between amorphous silica and largely crystalline hafnia", "design": {"dopant": "Ba", "codopant": "Ga", "share": 25}, "added_cations_1e14_per_cm2": {"Ba": 5.44, "Ga": 1.81}, "method": "Learned potentials made this structure. NEP89 quenched the two films, and PET-MAD relaxed them, and then, with every mass set to 25 u, melted the middle of the stack at 5000 K, held it at 3200 K for 4.5 ps, cooled it to 1400 K in 9 ps and then to 100 K, and relaxed it. r²SCAN at 500 eV (PAW, Γ point, dipole correction) then relaxed it for up to 12 steps, towards 0.12 eV/Å. Atoms tagged 0 stayed where the potentials put them, and those tagged 2 moved as one body. The undoped stacks' and crystalline oxides' values were calculated beforehand in the DFT code, with the same PAW files. A threshold shift is the vacuum step of a blank, which is the same stack with a layer of HfO₂, less this stack's.", "check_against_measurements": "This method missed its check: for six elements, differences between mean shifts were 0.32 V off, where 0.25 was allowed and predicting no change gives 0.44. That supports a large change's direction, and not its size. The other quantities are unchecked. No measured shift was compared for Ba. No measured shift was compared for Ga.", "limits": "There is no silicon channel, gate metal or fixed charge, and the layer was put at the interface by hand. The potentials have no explicit long-range electrostatics. PET-MAD's energies favour large dipoles more than r²SCAN's do, so it probably exaggerates differences between layers. The slab's free faces can set its gap. The melt's height is fixed by an assumed volume for each oxide, which the added thickness mostly repeats.", "note": "This is one small glass. Its step scatters from glass to glass by 0.6 to 1.2 V, depending on the layer, so only the mean of many is a prediction. A state's shares are as the DFT code divides it among the atoms, and another division would give other shares.", "zero_of_the_shifts": "The blank only adds HfO₂ to HfO₂, which should shift nothing, yet its vacuum step lies 0.26 ± 0.05 V from that of the stack with no layer, for an unknown cause. So the zero of these shifts is unsure by about that much, and those from the blank were mostly more negative than the measured ones.", "threshold_shift_of_all_cells_V": {"mean": -0.986, "standard_error": 0.088, "cells": 128, "mean_from_the_stack_with_no_layer": -0.721}, "r2SCAN": {"vacuum_step_hafnia_less_silica_eV": -0.229, "slab_gap_eV": 3.796, "highest_filled_state_shares": {"O": 0.95, "Si": 0.0, "Hf": 0.04, "Ga": 0.0, "Ba": 0.01}, "lowest_empty_state_shares": {"O": 0.5, "Si": 0.07, "Hf": 0.04, "Ga": 0.01, "Ba": 0.39}, "threshold_shift_V": -1.625, "largest_force_left_eV_per_angstrom": 0.589, "dopants": {"Ba": {"effective_coordination_number": 6.21, "oxygen_bond_angstrom": 2.733, "share_of_its_oxygens_on_Si": 0.58, "share_of_its_oxygens_on_Hf": 0.52}, "Ga": {"effective_coordination_number": 4.36, "oxygen_bond_angstrom": 1.863, "share_of_its_oxygens_on_Si": 0.11, "share_of_its_oxygens_on_Hf": 0.89}}, "Si_O_Si_bridges": 43, "oxygens_on_one_Si": 10, "O_O_bonds": 0}, "structure_from_the_learned_potentials": {"cell_angstrom": [10.5, 10.5, 29.0], "elements": "O O O O O O O O O O Si O O Si O Si O Si Si Si O O Si O Si Si O O O O O O O O O Si Si Si Si O O O O Si Si Si Si O O O O O O Si O Si Si Si O Si Si O O O Si O O O O O O O Hf O O Hf O O O Hf Hf O Hf O Hf Hf Hf Hf O Hf O O Hf O O O Hf Hf Hf O O O O O O O O O O O O Hf Hf O Hf Hf O O O Hf O O Hf O O O O O Hf O O O O O O Hf O O Hf O O O O Hf O O Ga Ga Ba Ba Ba O Ba O Ba O O O Ba O O", "tags": "00000010100110011001011100111000000101111111001101010010101110101011111111121122221111221121212211222221111222121122121111112121212212212211222211111111111111111", "positions_angstrom": [[5.554, 1.892, 6.086], [6.562, 4.452, 5.577], [10.26, 9.547, 7.523], [0.335, 1.472, 8.642], [4.855, 10.169, 7.45], [3.696, 0.195, 5.109], [9.556, 3.314, 11.733], [0.95, 10.071, 5.196], [9.401, 7.753, 15.521], [6.982, 8.707, 7.551], [5.445, 3.518, 6.38], [3.551, 7.794, 10.727], [2.765, 0.736, 11.724], [2.313, 3.588, 6.013], [0.058, 5.784, 7.789], [3.265, 7.318, 9.248], [0.782, 2.97, 13.739], [0.138, 5.9, 6.174], [1.889, 1.726, 8.246], [8.658, 7.745, 14.118], [4.656, 7.613, 8.355], [1.871, 7.846, 8.458], [0.239, 8.332, 16.327], [8.093, 3.887, 9.541], [2.177, 0.62, 5.57], [10.296, 10.442, 8.852], [6.898, 1.112, 14.322], [1.72, 3.089, 11.303], [5.494, 9.453, 13.599], [8.821, 9.131, 5.492], [3.919, 3.954, 5.922], [5.776, 3.847, 7.97], [0.394, 7.495, 5.824], [2.238, 0.575, 7.178], [6.264, 9.827, 5.31], [6.851, 10.276, 13.403], [7.304, 8.705, 5.938], [3.031, 2.149, 10.938], [0.999, 6.514, 8.919], [0.08, 6.795, 10.294], [8.749, 10.49, 9.463], [5.918, 5.197, 10.031], [6.163, 9.452, 9.78], [0.442, 2.58, 12.228], [7.601, 5.665, 6.02], [6.919, 4.729, 8.774], [7.671, 9.746, 10.405], [7.429, 6.698, 14.284], [7.612, 5.646, 7.642], [4.544, 5.286, 12.258], [9.173, 5.46, 5.573], [0.24, 0.959, 12.116], [2.057, 3.175, 7.561], [10.387, 9.056, 5.98], [0.77, 9.914, 10.083], [5.102, 0.3, 5.966], [5.356, 4.26, 11.363], [5.566, 8.991, 8.316], [2.426, 5.806, 9.426], [1.349, 10.303, 11.602], [8.255, 4.075, 11.16], [7.103, 7.134, 5.483], [9.637, 7.396, 12.803], [1.957, 2.213, 5.147], [9.268, 7.061, 11.245], [1.336, 4.87, 5.663], [7.323, 10.47, 11.813], [8.274, 8.227, 10.709], [4.438, 2.924, 11.106], [8.424, 5.698, 11.345], [2.972, 1.674, 9.405], [8.089, 9.286, 13.957], [4.534, 1.213, 18.557], [2.708, 0.14, 18.512], [8.357, 7.066, 20.335], [1.401, 7.291, 22.358], [4.843, 5.13, 19.293], [8.677, 2.299, 20.172], [8.4, 5.925, 23.834], [10.151, 4.626, 23.463], [4.903, 2.042, 22.361], [4.903, 5.922, 23.83], [10.211, 4.201, 19.886], [7.815, 4.558, 19.262], [5.667, 2.294, 15.594], [6.592, 6.286, 19.435], [6.649, 9.874, 23.46], [6.654, 4.629, 23.461], [7.802, 2.998, 16.482], [0.372, 5.231, 16.855], [6.649, 8.402, 22.068], [4.94, 0.604, 16.582], [1.4, 2.04, 22.362], [0.94, 1.953, 20.18], [1.4, 8.731, 23.883], [8.399, 0.672, 23.838], [3.428, 8.633, 19.427], [10.056, 7.892, 19.553], [10.149, 9.876, 23.461], [3.152, 3.151, 22.077], [10.151, 3.152, 22.075], [8.398, 8.731, 23.88], [4.904, 3.482, 23.887], [10.116, 8.656, 17.78], [10.226, 5.982, 18.729], [4.89, 7.444, 20.3], [3.053, 2.882, 18.408], [4.897, 0.672, 23.833], [10.151, 8.401, 22.071], [3.151, 8.403, 22.071], [1.544, 1.688, 16.119], [8.4, 7.29, 22.356], [3.48, 3.971, 20.055], [1.496, 7.932, 20.125], [4.9, 7.29, 22.356], [3.152, 4.626, 23.463], [8.912, 9.699, 20.042], [1.402, 5.921, 23.831], [0.745, 9.606, 15.55], [7.424, 2.776, 18.442], [1.229, 7.052, 16.426], [1.962, 4.585, 15.795], [7.477, 5.114, 15.776], [10.01, 0.94, 18.058], [8.402, 3.483, 23.888], [4.772, 2.354, 20.29], [10.148, 5.873, 21.875], [6.788, 0.81, 18.747], [8.401, 2.039, 22.363], [3.917, 8.035, 17.676], [1.4, 3.48, 23.891], [3.143, 0.624, 21.876], [5.562, 2.874, 17.63], [3.151, 5.875, 21.877], [10.146, 0.624, 21.878], [1.388, 1.65, 18.124], [4.9, 8.73, 23.884], [6.648, 0.624, 21.877], [6.85, 9.767, 20.024], [4.828, 10.066, 19.796], [1.398, 0.671, 23.835], [6.652, 5.874, 21.873], [6.654, 3.153, 22.074], [3.149, 9.877, 23.461], [3.878, 2.376, 14.666], [1.579, 4.567, 20.185], [9.825, 0.824, 19.916], [2.184, 2.98, 15.008], [2.07, 6.485, 12.398], [5.777, 7.441, 11.958], [6.256, 8.813, 16.5], [6.693, 6.106, 17.271], [3.034, 10.244, 14.796], [6.822, 8.27, 18.782], [4.062, 5.54, 16.859], [0.154, 3.544, 18.04], [1.588, 9.058, 12.534], [6.843, 3.706, 11.888], [9.594, 1.161, 15.434], [5.84, 4.275, 15.122], [9.452, 4.973, 15.609]]}, "structure_after_r2SCAN": {"cell_angstrom": [10.5, 10.5, 29.0], "elements": "O O O O O O O O O O Si O O Si O Si O Si Si Si O O Si O Si Si O O O O O O O O O Si Si Si Si O O O O Si Si Si Si O O O O O O Si O Si Si Si O Si Si O O O Si O O O O O O O Hf O O Hf O O O Hf Hf O Hf O Hf Hf Hf Hf O Hf O O Hf O O O Hf Hf Hf O O O O O O O O O O O O Hf Hf O Hf Hf O O O Hf O O Hf O O O O O Hf O O O O O O Hf O O Hf O O O O Hf O O Ga Ga Ba Ba Ba O Ba O Ba O O O Ba O O", "tags": "00000010100110011001011100111000000101111111001101010010101110101011111111121122221111221121212211222221111222121122121111112121212212212211222211111111111111111", "positions_angstrom": [[5.554, 1.892, 6.086], [6.562, 4.452, 5.577], [10.26, 9.547, 7.523], [0.335, 1.472, 8.642], [4.855, 10.169, 7.45], [3.696, 0.195, 5.109], [9.612, 3.374, 11.649], [0.95, 10.071, 5.196], [9.583, 8.033, 15.404], [6.982, 8.707, 7.551], [5.445, 3.518, 6.38], [3.577, 7.743, 10.741], [2.815, 0.812, 11.66], [2.313, 3.588, 6.013], [0.058, 5.784, 7.789], [3.28, 7.295, 9.265], [1.044, 3.216, 13.454], [0.138, 5.9, 6.174], [1.889, 1.726, 8.246], [8.87, 7.936, 13.961], [4.656, 7.613, 8.355], [1.894, 7.852, 8.467], [0.588, 8.674, 15.777], [8.106, 3.889, 9.505], [2.177, 0.62, 5.57], [10.296, 10.442, 8.852], [7.294, 1.314, 14.053], [1.75, 3.104, 10.988], [5.758, 9.652, 13.465], [8.821, 9.131, 5.492], [3.919, 3.954, 5.922], [5.776, 3.847, 7.97], [0.394, 7.495, 5.824], [2.238, 0.575, 7.178], [6.264, 9.827, 5.31], [7.126, 10.442, 13.207], [7.304, 8.705, 5.938], [3.106, 2.181, 10.81], [1.052, 6.491, 8.893], [0.137, 6.772, 10.24], [8.726, 10.516, 9.31], [5.948, 5.24, 10.018], [6.173, 9.452, 9.763], [0.546, 2.683, 12.027], [7.601, 5.665, 6.02], [6.919, 4.729, 8.774], [7.71, 9.762, 10.29], [7.634, 6.928, 14.143], [7.612, 5.646, 7.642], [4.606, 5.307, 12.28], [9.173, 5.46, 5.573], [0.31, 1.066, 12.042], [2.057, 3.175, 7.561], [10.387, 9.056, 5.98], [0.754, 9.924, 10.083], [5.102, 0.3, 5.966], [5.398, 4.296, 11.358], [5.566, 8.991, 8.316], [2.485, 5.772, 9.322], [1.389, 10.375, 11.565], [8.289, 4.117, 11.114], [7.103, 7.134, 5.483], [9.815, 7.477, 12.666], [1.957, 2.213, 5.147], [9.334, 7.087, 11.159], [1.336, 4.87, 5.663], [7.47, 10.634, 11.613], [8.331, 8.257, 10.622], [4.489, 2.976, 11.007], [8.457, 5.744, 11.292], [3.071, 1.62, 9.305], [8.362, 9.466, 13.703], [5.077, 1.45, 18.11], [3.256, 0.394, 18.134], [9.047, 7.421, 19.872], [2.066, 7.634, 21.887], [5.698, 5.218, 18.92], [9.206, 2.58, 19.733], [9.066, 6.269, 23.363], [10.816, 4.969, 22.992], [5.568, 2.385, 21.89], [5.568, 6.266, 23.359], [10.849, 4.512, 19.334], [8.595, 4.962, 19.098], [5.954, 2.456, 15.12], [7.273, 6.658, 19.07], [7.314, 10.218, 22.989], [7.319, 4.973, 22.99], [8.439, 3.562, 16.672], [0.904, 5.586, 16.283], [7.314, 8.745, 21.597], [5.311, 0.789, 16.17], [2.065, 2.383, 21.891], [1.494, 2.386, 19.71], [2.065, 9.074, 23.412], [9.064, 1.016, 23.366], [4.004, 8.891, 19.008], [10.742, 8.191, 19.11], [10.814, 10.22, 22.99], [3.817, 3.495, 21.605], [10.816, 3.495, 21.604], [9.063, 9.075, 23.409], [5.569, 3.826, 23.416], [11.086, 8.925, 17.373], [10.871, 6.322, 18.153], [5.499, 7.679, 19.82], [3.659, 3.157, 18.086], [5.562, 1.016, 23.362], [10.816, 8.745, 21.6], [3.816, 8.746, 21.6], [2.071, 1.959, 15.706], [9.065, 7.633, 21.884], [4.108, 4.317, 19.66], [2.153, 8.165, 19.729], [5.565, 7.634, 21.885], [3.817, 4.969, 22.992], [9.559, 10.005, 19.564], [2.067, 6.265, 23.36], [0.811, 10.018, 14.996], [7.562, 3.322, 18.459], [1.593, 7.41, 15.42], [2.51, 4.93, 15.202], [8.032, 5.243, 15.58], [10.705, 1.165, 17.666], [9.067, 3.826, 23.416], [5.581, 2.699, 19.777], [10.813, 6.217, 21.404], [7.347, 1.191, 18.272], [9.066, 2.383, 21.892], [4.358, 8.154, 17.271], [2.065, 3.823, 23.419], [3.808, 0.968, 21.405], [5.951, 3.102, 17.061], [3.816, 6.218, 21.405], [10.812, 0.967, 21.406], [1.994, 1.965, 17.706], [5.565, 9.074, 23.413], [7.313, 0.968, 21.405], [7.507, 10.175, 19.532], [5.452, 10.303, 19.311], [2.063, 1.015, 23.364], [7.318, 6.218, 21.402], [7.319, 3.496, 21.602], [3.814, 10.221, 22.99], [4.237, 2.601, 14.128], [2.237, 4.972, 19.648], [10.404, 1.159, 19.47], [2.58, 3.242, 14.537], [2.037, 6.622, 12.712], [5.821, 7.482, 11.928], [6.582, 8.965, 16.137], [7.226, 6.33, 16.988], [3.287, 10.401, 14.516], [7.468, 8.617, 18.366], [4.678, 5.598, 16.494], [0.887, 3.894, 17.478], [1.693, 9.144, 12.478], [6.888, 3.723, 11.841], [9.911, 1.647, 15.319], [6.49, 4.374, 14.762], [9.979, 5.233, 15.05]]}, "run_times": ["melt and quench of 2 cells with the learned potential PET-MAD, 64 runs (161 atoms): 2,061 to 5,702 s each on 4 vCPUs (AMD EPYC, Intel Xeon).", "r²SCAN relaxation, 128 runs (161 atoms): 118 to 1,322 s each on 16 vCPUs (AMD EPYC, Intel Xeon).", "HSE06 single point, 4 runs (161 atoms): 533 to 965 s each on 16 vCPUs (AMD EPYC, Intel Xeon)."]}